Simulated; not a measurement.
{"property": "adsorption energy", "adsorbate": "CCTBA", "adsorbate_name": "dicobalt hexacarbonyl tert-butylacetylene", "adsorbate_formula": "C12H10Co2O6", "surface": "TiN(111), with a full layer of O in the places of the next N, and H on one O in three", "series": ["Adsorption of CCTBA on the metals, nitrides and oxides that meet in selective deposition, changing the surface", "Adsorption of CCTBA on TiN(111), changing how the surface is ended"], "definition": "The energy of the slab with one adsorbate, less those of the relaxed clean slab and the free adsorbate, so that a negative one means binding. It has no zero-point, thermal or spin–orbit term.", "method": "Plane-wave PAW DFT, with a dipole correction and Gaussian smearing of 0.2 eV, extrapolated to none. r²SCAN+rVV10 relaxed the slabs at a cutoff of 570 eV with a shifted 2×2 mesh, and their energies are single points with a shifted 3×3 mesh. rev-vdW-DF2 and vdW-DF2 each relaxed the lowest structure and its references again, with no search of its own (so a looser form may be lower in it) and with the slab scaled to its own lattice, at 510 eV (570 for vdW-DF2). The free adsorbate is in a box, at Γ with 0.01 eV of smearing, relaxed from a conformer that the learned potential OrbMol chose. The DFT code's cutoffs are the middle of a smooth edge, and its single points have its search for lower electronic states. The slab's runs have no spin, and that with the adsorbate was tested for a magnetic state.", "slab": "The slab was cut from the bulk crystal, with 7 atomic layers, of which 4 are Ti. The lowest 3 are held at the bulk's places. A held layer of O covers its back. Its pattern was then repeated in a wider cell. Its cell has 84 Ti, 63 N, 42 O and 7 H, and one adsorbate on one side, which is 0.62 per nm².", "search": "The learned potential PET-MAD with D3 and another learned potential proposed poses from 240 starts and 64 further moves. DFT took a few steps in 14 trials, and went on to relax 5. The search was for the whole molecule, and didn't look for its reactions, whose products may lie much lower. A further search with PET-MAD, from 80 more starts, let the molecule's ligands slip on its metal, and DFT's trials include its best whole poses. Starts were put in contact, so a barrier may lie between the gas and a structure here.", "known_errors": "This sort of face wasn't checked against measurements. On others r²SCAN+rVV10 mostly bound small adsorbates too strongly, with mean errors of 23% for atoms, radicals and CO on bare metals, 31% for other molecules there and 41% on bare conducting compounds. Against the RPA on its own structures, on Cu, Ru, Mo and TiN, r²SCAN+rVV10 bound molecules more strongly by 0.42 eV on average (44%, in 38 cases), and atoms and radicals by 0.45 eV (12%, in 17). rev-vdW-DF2 did so by 21% and 13%. In 70 random cases, two searches that were at least as thorough as this one differed by over 0.05 eV in five (by up to 1.2 eV, or about 50%), and in a sixth only one of them found a minimum with the molecule whole. So a lower structure is missed in a few per cent or more. In 25 cases, 1.3 to 2 times the area moved the energy by 0.02 eV on average (1%), and 0.19 at most. On ten metallic faces two more held layers moved CO's and O's energies by 0.06 eV on average (2%), and by 0.13 at most.", "notes": ["The full, ordered layer is an idealised ending."], "adsorption_energy_eV": {"r²SCAN+rVV10": -1.14, "rev-vdW-DF2": -0.98, "vdW-DF2": -0.99}, "agreement": "The 3 functionals agree on the sign. They span 0.16 eV, or 14% of r²SCAN+rVV10's value.", "log10_of_the_desorption_rate_per_s": {"about": "Only an estimate, which takes the binding energy for the barrier. Its prefactor of 1e16 per second is assumed, and could be off by two or three powers of ten. Each 0.1 eV of error in the energy is about another, and r²SCAN+rVV10 mostly binds too strongly, so the true rate is probably higher, and may lie outside the range. A reaction may come first.", "150 °C": {"r²SCAN+rVV10": 2, "range_over_the_functionals": [2, 4]}, "300 °C": {"r²SCAN+rVV10": 6, "range_over_the_functionals": [6, 7]}}, "in_r²SCAN+rVV10": {"geometry": {"about": "A bond here is a distance within 0.4 Å of the sum of two covalent radii, or 0.3 Å with H.", "binding": "No atom of it is within bonding distance of the surface. It accepts 2 hydrogen bonds.", "hydrogen_bonds_ang": [{"surface O–H···O": 2.07}, {"surface O–H···O": 2.15}], "height_of_its_lowest_C_over_the_outermost_O_ang": 2.57, "its_most_changed_bonds_free_and_adsorbed_ang": {"Co–Co": [[2.445, 2.474]], "Co–C": [[1.965, 1.98], [1.749, 1.761], [1.749, 1.739], [1.784, 1.793]]}, "largest_move_in_the_slab_but_for_H_ang": {"O": 0.02}, "shortest_distance_to_its_periodic_images_ang": 5.9}, "parts_of_the_energy_eV": {"straining_the_slab": 0.02, "straining_the_adsorbate": 0.09, "between_its_periodic_images_without_the_slab": -0.01, "joining_the_two_in_those_shapes": -1.24}, "rVV10's_term_within_the_whole_eV": -0.77, "bader_charges_e": {"net_on_the_adsorbate's_atoms": -0.02, "at_its_closest_bonds_before_and_after": {"surface H (which had bonds to 1 O)": [0.61, 0.63], "adsorbate O (which had bonds to 1 C)": [-1.19, -1.21]}}, "dipole_of_the_free_adsorbate_debye": 2.81, "work_function_clean_and_covered_eV": [3.53, 3.8], "other_relaxed_structures": [{"binding": "No atom of it is within bonding distance of the surface, and it has no ordinary hydrogen bond.", "energy_from_the_same_zero_eV": -0.79}], "structure": {"about": "In Å, from the slab's nearest atom, with z along the outward normal.", "cell_ang": [[13.688, 0.0, 0.0], [-6.844, 11.855, 0.0], [0.0, 0.0, 34.0]], "adsorbate": ["C -3.33 -1.76 2.39", "C -3.33 -0.37 3.05", "C -4.50 0.45 2.49", "C -3.46 -0.51 4.56", "C -2.06 0.33 2.65", "C -1.48 0.79 1.54", "Co -0.13 -0.07 2.64", "C 0.13 -0.40 4.37", "O 0.28 -0.60 5.48", "C 1.47 0.51 2.07", "O 2.51 0.89 1.77", "C -0.12 -1.73 2.05", "O -0.10 -2.83 1.73", "Co -1.25 2.12 2.93", "C -2.56 3.13 2.40", "O -3.40 3.78 1.98", "C -1.27 2.27 4.71", "O -1.30 2.38 5.85", "C 0.05 3.14 2.27", "O 0.84 3.82 1.79", "H -4.31 -2.22 2.51", "H -2.60 -2.42 2.85", "H -3.09 -1.69 1.32", "H -4.40 0.59 1.41", "H -5.44 -0.09 2.68", "H -4.57 1.42 2.97", "H -2.62 -1.07 4.98", "H -3.49 0.47 5.04", "H -4.38 -1.04 4.81", "H -1.72 0.92 0.50"], "nearest_atoms_of_the_slab": ["H 0.00 0.00 0.00", "O -2.96 0.57 -1.08", "H -3.94 3.45 0.00", "H 0.97 5.02 0.01", "H -4.92 -1.69 0.01", "O -0.01 0.00 -0.97", "O -1.01 2.82 -1.06", "O -1.98 -2.24 -1.06", "O -4.92 -1.68 -0.95", "O -5.89 1.13 -1.06", "H -0.98 -5.04 0.01", "Ti -1.73 -0.59 -2.10", "O 0.96 -2.81 -1.08", "O -3.94 3.40 -0.96", "H 4.82 1.69 0.01", "O 0.95 5.08 -0.95", "Ti -2.58 2.22 -2.10", "O 1.93 2.26 -1.07", "O 2.91 -0.56 -1.07", "Ti 0.31 1.78 -2.09", "Ti -4.58 0.08 -2.09", "O -1.00 -5.07 -0.95", "Ti -3.55 -2.86 -2.09", "O 4.86 1.70 -0.95", "O -3.93 -4.51 -1.06", "N -1.32 1.13 -3.27", "O -1.98 5.65 -1.07", "Ti -0.66 -3.30 -2.09"]}}, "as_the_other_functionals_relaxed_it": {"rev-vdW-DF2": {"lattice_longer_by_percent": 0.1, "distance_from_its_H_to_O_ang": 2.01}, "vdW-DF2": {"lattice_longer_by_percent": 2.5, "distance_from_its_H_to_O_ang": 2.13}}, "orbital_levels_from_the_vacuum_eV": {"about": "An empty level within 1.2 eV of the vacuum is left out.", "r²SCAN+rVV10": {"free_adsorbate": {"highest_filled": -6.08, "lowest_empty": -3.33}}}, "runs_below": "They are those on the slab with its adsorbate, and any that ran out of memory. The references' had like inputs, and are left out with their warnings. The first steps were stopped after six on purpose, which the DFT code can call a failure.", "run_times": ["run in the DFT code that needed more memory, 2 runs: 260 to 460 s each on 8 vCPUs (AMD EPYC, Intel Xeon).", "relaxations with a learned potential, and not DFT (226 atoms): 122 s on one shared H100.", "search for poses with the learned potential PET-MAD-S 1.6.0 and D3, 2 runs (226 atoms): 2,228 to 3,091 s each on 16 vCPUs (AMD EPYC, Intel Xeon).", "r²SCAN+rVV10 first steps from several poses in the DFT code, 4 runs (226 atoms): 2,434 to 4,459 s each on 16 vCPUs (AMD EPYC, Intel Xeon).", "r²SCAN+rVV10 relaxation, 6 runs (226 atoms): 617 to 2,134 s each on 16 vCPUs (AMD EPYC, Intel Xeon).", "r²SCAN+rVV10 single point (226 atoms): 1,341 s on 60 vCPUs (AMD EPYC).", "r²SCAN+rVV10 single point, 2 runs (226 atoms): 667 to 1,598 s each on 32 vCPUs (Intel Xeon).", "rev-vdW-DF2 relaxation (226 atoms): 667 s on 16 vCPUs (AMD EPYC).", "rev-vdW-DF2 single point (226 atoms): 432 s on 32 vCPUs (Intel Xeon).", "vdW-DF2 relaxation (226 atoms): 837 s on 16 vCPUs (AMD EPYC).", "vdW-DF2 single point (226 atoms): 282 s on 32 vCPUs (AMD EPYC)."]}